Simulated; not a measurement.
{"formula": "Re", "space_group": "P6_3/mmc", "property": "the elastic constants, and the bulk, shear and Young's moduli, in HSE06+D3", "method": {"name": "small strains in HSE06, starting from the crystal as relaxed in HSE06+D3", "program": "dft", "run_in": "HSE06+D3", "as_run": ["The DFT code strained the relaxed crystal in HSE06+D3. Its stresses are corrected for a coarse k-mesh by runs of r²SCAN+rVV10. r²SCAN has next to no gap there, so that correction is rough."], "in_general": "The crystal is relaxed in HSE06, with D3 dispersion if its ground state is in HSE06+D3 or has layers, chains or molecules, and strained slightly along each independent direction, in its magnetic order. Each cell's atoms are relaxed on a coarse k-mesh, and r²SCAN's change of stress on a fine one corrects for that, except in magnetic, correlated or nearly gapless insulators. The moduli are Hill's means at 0 K. The DFT code relaxes the crystal and each strained cell's atoms, and gives the stresses. Our own scripts combine them and fit the constants."}, "caution": "Some of these results are doubtful; see the notes after them.", "values": {"bulk_modulus_in_HSE06+D3_in_GPa": 432, "shear_modulus_in_HSE06+D3_in_GPa": 212, "Young's_modulus_in_HSE06+D3_in_GPa": 547}, "structure": {"cell": {"a": 2.724, "c": 4.404}, "sites": [["Re", "2c", "1/3", "2/3", 0.25]], "relaxed_in": "HSE06+D3", "starting_structure": "a measured one from the Crystallography Open Database"}, "notes_on_the_results": {"notes": ["The DFT code strained the relaxed crystal in HSE06+D3. Its stresses are corrected for a coarse k-mesh by runs of r²SCAN+rVV10. r²SCAN has next to no gap there, so that correction is rough.", "Elastic constants in GPa (atoms relaxed under strains of about 2%, x along a and y in the plane of a and b): C₁₁ = 752, C₁₂ = 307, C₁₃ = 239, C₃₃ = 817, C₄₄ = 173.", "A polycrystal, by Hill's mean: bulk modulus 432 GPa, shear modulus 212 GPa, Young's modulus 547 GPa, Poisson's ratio 0.29.", "With 2,560 k-points on the coarse mesh in place of 1,764, the bulk and shear moduli are 432 and 212 GPa, and single strains' stiffnesses move by up to 1%.", "Held at the hybrid's lattice and not its own, and with its atoms relaxed, r²SCAN+rVV10 gives a bulk modulus of 455 GPa and a shear modulus of 206 GPa."], "on_the_method": {"caveats": ["With 2,560 k-points on the coarse mesh in place of 1,764, the bulk and shear moduli are 432 and 212 GPa, and single strains' stiffnesses move by up to 1%."]}}, "run_times": {"this_calculation": ["r²SCAN+rVV10 relaxation in a fixed cell for the elastic constants, 5 runs (2 atoms, 17,100 k-points): from 3 s (1 step) to 79 s (6 steps) on 16 vCPUs, summing to 2.5 min.", "HSE06+D3 relaxation in a fixed cell for the elastic constants, 4 runs (2 atoms, 1,764 k-points): from 20 s (1 step) to 9.1 min (10 steps) on 16 vCPUs (AMD EPYC), summing to 17 min.", "r²SCAN+rVV10 single point for the elastic constants, 10 runs (2 atoms): from 2 s (2,560 k-points) to 14 s (17,100 k-points) on 4 vCPUs, summing to 71 s.", "r²SCAN+rVV10 single point for the elastic constants, 2 runs (2 atoms, 17,100 k-points): 7 to 9 s each on 16 vCPUs (AMD EPYC).", "HSE06+D3 single point for the elastic constants, 4 runs (2 atoms, 2,560 k-points): 51 s to 2.5 min each on 16 vCPUs, summing to 6.8 min.", "Together these used 7.1 vCPU-hours."]}}